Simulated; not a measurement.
{"formula": "K3Ta2MoO9", "space_group": "C2/m", "property": "magnetic ground state among collinear orders", "method": {"name": "r²SCAN+U (U = 2.7 eV on Mo)", "program": "dft", "known_error": "On oxides and halides with a U in our tests, it told rightly whether a magnet has a net moment or is an antiferromagnet in 158 of 184, missed measured ordered moments by 0.3 μB on average, and gave an order to 10 of 11 that really have none. Its competing phases and elements may have used any of our builds. Put on one zero, their energies agreed within 0.13 meV per atom in nine of ten, but about one magnetic run in fifty ended in another state."}, "notes": ["The moments are spins alone, and a site's is that within a sphere whose radius is about 0.4 of its atom's shortest bond. That holds only a third to three quarters of a 4d or 5d ion's spin.", "A label such as O3 counts that element's sites, in the structure's order.", "The values with spin–orbit coupling rest on a further run, with no atom moved and the spins started along c. All the others leave it out.", "The gap in r²SCAN+U may be too narrow, but a U on Mo or W can also open a gap in a crystal that is really a metal.", "A U can give moments to a compound with one d electron that really has none, as it does the metal SrVO₃, and VO₂, whose ions really pair.", "With a U, an order of the d orbitals can distort a crystal far more than it really does."], "caution": "Some of these results are doubtful; see the notes after them.", "structure": {"cell": {"a": 9.732, "b": 5.643, "c": 6.897, "beta": 90.43}, "sites": [["K", "2a", 0, 0, 0], ["K", "4i", 0.3336, 0, 0.3345], ["Ta", "4i", 0.3359, 0, 0.8329], ["Mo", "2c", 0, 0, 0.5], ["O", "2b", 0, 0.5, 0], ["O", "4e", 0.25, 0.25, 0], ["O", "4i", 0.1567, 0, 0.6633], ["O", "8j", 0.0879, 0.2532, 0.3333]], "relaxed_in": "r²SCAN+U (U = 2.7 eV on Mo)", "starting_structure": "a calculated one from the Alexandria database"}, "values": {"magnetic_order": "antiferromagnetic", "kind_of_order_is_decided_in_this_method": true, "net_moment_μB_per_formula_unit": 0.0, "site_moments_μB": {"Mo": [0.49, -0.49], "O3": [0.04, -0.04]}, "with_spin_orbit": {"sizes_of_spin_moments_μB": {"Mo": 0.49}}, "without_it_on_the_same_k_points": {"sizes_of_spin_moments_μB": {"Mo": 0.49}}, "list_of_orders": [{"order": "the ground state's order (spins opposed in half of the Mo–Mo pairs at 5.63 Å, all at 5.65 Å and all at 6.90 Å)", "energy_meV_per_magnetic_atom": -37}, {"order": "spins opposed in half of the Mo–Mo pairs at 5.63 Å, all at 5.65 Å and none at 6.90 Å", "energy_meV_per_magnetic_atom": -37}, {"order": "spins opposed in none of the Mo–Mo pairs at 5.63 Å, none at 5.65 Å and all at 6.90 Å", "energy_meV_per_magnetic_atom": -4.1}, {"order": "spins opposed in all of the Mo–Mo pairs at 5.63 Å, none at 5.65 Å and none at 6.90 Å", "energy_meV_per_magnetic_atom": -3.9}, {"order": "parallel spins", "energy_meV_per_magnetic_atom": 0}]}, "ground_state": {"method": "r²SCAN+U", "program": "dft", "energy_above_hull_meV_per_atom": 32}, "notes_on_the_results": {"notes": ["By their coarse meshes of k-points, the list's energies can be several meV off.", "The crystal's relaxation began in space group P-3m1 with 15 atoms in the primitive cell, and didn't keep that symmetry.", "Spins are opposed in half of the Mo–Mo pairs at 5.62 Å and in all at 5.64 Å. The spins form alternating (1 1 −1) layers, 4.0 Å apart.", "This is the lowest state found from seven collinear starts. The list's distances and energies, per Mo, are from rougher runs with fewer k-points, on the structure relaxed from parallel spins. With the two compared states relaxed and with the full k-points, this state lies 37 meV per Mo below parallel spins. The list leaves out further states, from +0.2 up.", "The electrons with a U may settle in several states, and this is the lowest that a search found in this cell. The orbitals with a U have less symmetry than the starting structure, and the atoms were free to follow."]}}